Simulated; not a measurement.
{"material": "amorphous Si₀.₉Ti₀.₁O₁.₇₁N₀.₁₉ on GaN", "family": "amorphous insulators on GaN and silicon carbide", "design": {"channel": "GaN", "host": "Si", "guest": "Ti", "share": 0.1, "nitrogen": 0.1}, "what": "one periodic stack of amorphous Si₀.₉Ti₀.₁O₁.₇₁N₀.₁₉ and GaN(0001), with two interfaces", "formula": "Ga120Ti4H18N128O79Si37", "method": "Quenched from the melt with the learned potential PET-MAD, and partly relaxed in r²SCAN with the channel's inner planes held. The barriers use this stack's line-up, HSE06 edges for the channel, and dielectric-dependent PBE0 edges for the vibrating glass. The channel is two mirrored halves, whose backs are capped with hydrogen and face each other across a gap.", "check_against_measurements": {"summary": "Barriers for holes were compared with 18 photoemission values from three groups, mostly of simple oxides on GaN. A change of insulator within one group's values was 0.63 eV off, against 1.03 eV for predicting no change, but among the metal oxides alone it was hardly better than predicting no change. Barriers for electrons failed the same check (1.6 eV off, no better than no change), and oxynitrides, the interface's own dipole and the other properties are unchecked.", "properties": {"barrier for holes": {"bar": "missed, with an error in a change of 0.63 eV, where 0.5 was allowed and predicting no change gives 1.03", "least_change_taken_as_resolved": "0.65 eV"}}, "failed": {"barrier for electrons": "an error in a change of 1.63 eV, against a bar of 0.50 and 1.60 for predicting no change"}}, "known_limit": "Against 12 measured cases on GaN and SiC, ten of this method's conduction edges were within about 0.8 eV, as often high as low. MgO's was about 3 eV too low, and that of an oxide of Al and Ti 1.5 eV too high. So a change in the barrier for electrons between insulators was no better than predicting none.", "caveats": ["By our own rule, a cell is partly crystallised if its cations' strongest Bragg peak is over half a perfect crystal's. Glassy ones have 0.15 to 0.4 of it, and some lie between.", "The hybrid's gaps of these glasses can miss those of real films by about 2 eV either way. Silica's is 9.9 eV against a measured 8.9 (Afanas'ev and Stesmans, 2000), and MgO's barriers on GaN are 2.3 eV for holes and 0.1 for electrons, against a measured 1.2 and 2.8 (Supardan and colleagues, 2019)."], "against_photoemission": "This very pair wasn't compared. In the check's SiO₂ on GaN, the barrier for holes is within 0.1 eV of the median of 2 series of measurements (whose values span 1.2 eV). Nitrogen moves the valence edge, and this design may miss by another amount.", "quench_ps": 13.8, "partly_crystallised": false, "strongest_bragg_peak_of_the_cations": 0.207, "barriers_ev": {"electrons": 2.384, "holes": 1.877}, "r2scan_gap_at_one_k_point_ev": 1.026, "largest_force_left_ev_angstrom": 0.084, "structure_from_learned_potential": {"lattice_angstrom": [[9.567, 5.524, 0.0], [-9.567, 5.524, 0.0], [0.0, 0.0, 46.328]], "sites_fractional": [["Ga", 0.0044, 0.5101, 0.61], ["Ga", 0.1712, 0.8405, 0.6021], ["Ga", 0.0035, 0.0049, 0.6018], ["Ga", 0.168, 0.3286, 0.6119], ["Ga", 0.3411, 0.6801, 0.6083], ["Ga", 0.3373, 0.1667, 0.5989], ["Ga", 0.5033, 0.4994, 0.6098], ["Ga", 0.6744, 0.8411, 0.6045], ["Ga", 0.5106, 0.0126, 0.6035], ["Ga", 0.6777, 0.3387, 0.6053], ["Ga", 0.8379, 0.673, 0.602], ["Ga", 0.8303, 0.1659, 0.6057], ["N", 0.1737, 0.6701, 0.5919], ["N", 0.3379, 0.0035, 0.5884], ["N", 0.173, 0.1729, 0.5912], ["N", 0.3352, 0.5037, 0.597], ["N", 0.507, 0.84, 0.592], ["N", 0.506, 0.3366, 0.593], ["N", 0.6649, 0.6653, 0.5922], ["N", 0.8361, 0.0045, 0.5894], ["N", 0.6721, 0.1746, 0.5895], ["N", 0.8412, 0.5082, 0.5912], ["N", 0.0038, 0.8381, 0.589], ["N", 0.0038, 0.3377, 0.5963], ["Ga", 0.1673, 0.6657, 0.5501], ["Ga", 0.3337, 0.9994, 0.5474], ["Ga", 0.1665, 0.1682, 0.5489], ["Ga", 0.3331, 0.5003, 0.552], ["Ga", 0.5004, 0.8336, 0.5497], ["Ga", 0.503, 0.3358, 0.5496], ["Ga", 0.6657, 0.666, 0.5498], ["Ga", 0.8326, 0.0005, 0.5485], ["Ga", 0.6675, 0.1676, 0.5487], ["Ga", 0.8355, 0.5009, 0.5496], ["Ga", 0.0005, 0.8338, 0.548], ["Ga", 0.0008, 0.3345, 0.5518], ["N", 0.0, 0.5, 0.5358], ["N", 0.1667, 0.8333, 0.5358], ["N", 0.0, 0.0, 0.5358], ["N", 0.1667, 0.3333, 0.5358], ["N", 0.3333, 0.6667, 0.5358], ["N", 0.3333, 0.1667, 0.5358], ["N", 0.5, 0.5, 0.5358], ["N", 0.6667, 0.8333, 0.5358], ["N", 0.5, 0.0, 0.5358], ["N", 0.6667, 0.3333, 0.5358], ["N", 0.8333, 0.6667, 0.5358], ["N", 0.8333, 0.1667, 0.5358], ["Ga", 0.0, 0.5, 0.4935], ["Ga", 0.1667, 0.8333, 0.4935], ["Ga", 0.0, 0.0, 0.4935], ["Ga", 0.1667, 0.3333, 0.4935], ["Ga", 0.3333, 0.6667, 0.4935], ["Ga", 0.3333, 0.1667, 0.4935], ["Ga", 0.5, 0.5, 0.4935], ["Ga", 0.6667, 0.8333, 0.4935], ["Ga", 0.5, 0.0, 0.4935], ["Ga", 0.6667, 0.3333, 0.4935], ["Ga", 0.8333, 0.6667, 0.4935], ["Ga", 0.8333, 0.1667, 0.4935], ["N", 0.1667, 0.6667, 0.4797], ["N", 0.3333, 1.0, 0.4797], ["N", 0.1667, 0.1667, 0.4797], ["N", 0.3333, 0.5, 0.4797], ["N", 0.5, 0.8333, 0.4797], ["N", 0.5, 0.3333, 0.4797], ["N", 0.6667, 0.6667, 0.4797], ["N", 0.8333, 1.0, 0.4797], ["N", 0.6667, 0.1667, 0.4797], ["N", 0.8333, 0.5, 0.4797], ["N", 0.0, 0.8333, 0.4797], ["N", 1.0, 0.3333, 0.4797], ["Ga", 0.1667, 0.6667, 0.4374], ["Ga", 0.3333, 1.0, 0.4374], ["Ga", 0.1667, 0.1667, 0.4374], ["Ga", 0.3333, 0.5, 0.4374], ["Ga", 0.5, 0.8333, 0.4374], ["Ga", 0.5, 0.3333, 0.4374], ["Ga", 0.6667, 0.6667, 0.4374], ["Ga", 0.8333, 1.0, 0.4374], ["Ga", 0.6667, 0.1667, 0.4374], ["Ga", 0.8333, 0.5, 0.4374], ["Ga", 0.0, 0.8333, 0.4374], ["Ga", 1.0, 0.3333, 0.4374], ["N", 0.0, 0.5, 0.4236], ["N", 0.1667, 0.8333, 0.4236], ["N", 0.0, 0.0, 0.4236], ["N", 0.1667, 0.3333, 0.4236], ["N", 0.3333, 0.6667, 0.4236], ["N", 0.3333, 0.1667, 0.4236], ["N", 0.5, 0.5, 0.4236], ["N", 0.6667, 0.8333, 0.4236], ["N", 0.5, 0.0, 0.4236], ["N", 0.6667, 0.3333, 0.4236], ["N", 0.8333, 0.6667, 0.4236], ["N", 0.8333, 0.1667, 0.4236], ["Ga", 0.0, 0.5, 0.3814], ["Ga", 0.1667, 0.8333, 0.3814], ["Ga", 0.0, 0.0, 0.3814], ["Ga", 0.1667, 0.3333, 0.3814], ["Ga", 0.3333, 0.6667, 0.3814], ["Ga", 0.3333, 0.1667, 0.3814], ["Ga", 0.5, 0.5, 0.3814], ["Ga", 0.6667, 0.8333, 0.3814], ["Ga", 0.5, 0.0, 0.3814], ["Ga", 0.6667, 0.3333, 0.3814], ["Ga", 0.8333, 0.6667, 0.3814], ["Ga", 0.8333, 0.1667, 0.3814], ["N", 0.1667, 0.6667, 0.3676], ["N", 0.3333, 1.0, 0.3676], ["N", 0.1667, 0.1667, 0.3676], ["N", 0.3333, 0.5, 0.3676], ["N", 0.5, 0.8333, 0.3676], ["N", 0.5, 0.3333, 0.3676], ["N", 0.6667, 0.6667, 0.3676], ["N", 0.8333, 1.0, 0.3676], ["N", 0.6667, 0.1667, 0.3676], ["N", 0.8333, 0.5, 0.3676], ["N", 0.0, 0.8333, 0.3676], ["N", 1.0, 0.3333, 0.3676], ["H", 0.3333, 1.0, 0.3456], ["H", 0.1667, 0.1667, 0.3456], ["H", 0.3333, 0.5, 0.3456], ["H", 0.5, 0.8333, 0.3456], ["H", 0.6667, 0.6667, 0.3456], ["H", 0.6667, 0.1667, 0.3456], ["H", 0.8333, 0.5, 0.3456], ["H", 0.0, 0.8333, 0.3456], ["H", 1.0, 0.3333, 0.3456], ["Ga", 0.0006, 0.5075, 0.999], ["Ga", 0.1632, 0.8336, 0.0031], ["Ga", 0.9983, 0.0039, 0.0024], ["Ga", 0.1582, 0.3312, 0.0036], ["Ga", 0.3367, 0.668, 0.0025], ["Ga", 0.3309, 0.1645, 0.0045], ["Ga", 0.4925, 0.4942, 0.0025], ["Ga", 0.6705, 0.8359, 0.9979], ["Ga", 0.493, 0.9907, 0.9968], ["Ga", 0.6608, 0.3417, 0.9965], ["Ga", 0.835, 0.67, 0.9963], ["Ga", 0.8298, 0.1721, 0.9991], ["N", 0.1684, 0.6685, 0.0142], ["N", 0.3342, 0.996, 0.015], ["N", 0.1644, 0.1696, 0.016], ["N", 0.3284, 0.496, 0.0159], ["N", 0.5054, 0.8344, 0.0138], ["N", 0.4979, 0.3322, 0.0151], ["N", 0.664, 0.6635, 0.0118], ["N", 0.8308, 0.0065, 0.0139], ["N", 0.6575, 0.1683, 0.0101], ["N", 0.8307, 0.5024, 0.0119], ["N", 0.9947, 0.8319, 0.0153], ["N", 0.995, 0.3382, 0.0145], ["Ga", 0.1665, 0.6663, 0.0564], ["Ga", 0.3344, 0.9986, 0.0566], ["Ga", 0.1659, 0.1668, 0.0574], ["Ga", 0.333, 0.4994, 0.0573], ["Ga", 0.502, 0.8346, 0.0557], ["Ga", 0.501, 0.3336, 0.0567], ["Ga", 0.6677, 0.6673, 0.055], ["Ga", 0.8325, 0.001, 0.0558], ["Ga", 0.6645, 0.1669, 0.0542], ["Ga", 0.8327, 0.5007, 0.0548], ["Ga", 0.9985, 0.8323, 0.0566], ["Ga", 0.9986, 0.3339, 0.0564], ["N", 0.0, 0.5, 0.0699], ["N", 0.1667, 0.8333, 0.0699], ["N", 0.0, 0.0, 0.0699], ["N", 0.1667, 0.3333, 0.0699], ["N", 0.3333, 0.6667, 0.0699], ["N", 0.3333, 0.1667, 0.0699], ["N", 0.5, 0.5, 0.0699], ["N", 0.6667, 0.8333, 0.0699], ["N", 0.5, 0.0, 0.0699], ["N", 0.6667, 0.3333, 0.0699], ["N", 0.8333, 0.6667, 0.0699], ["N", 0.8333, 0.1667, 0.0699], ["Ga", 0.0, 0.5, 0.1121], ["Ga", 0.1667, 0.8333, 0.1121], ["Ga", 0.0, 0.0, 0.1121], ["Ga", 0.1667, 0.3333, 0.1121], ["Ga", 0.3333, 0.6667, 0.1121], ["Ga", 0.3333, 0.1667, 0.1121], ["Ga", 0.5, 0.5, 0.1121], ["Ga", 0.6667, 0.8333, 0.1121], ["Ga", 0.5, 0.0, 0.1121], ["Ga", 0.6667, 0.3333, 0.1121], ["Ga", 0.8333, 0.6667, 0.1121], ["Ga", 0.8333, 0.1667, 0.1121], ["N", 0.1667, 0.6667, 0.1259], ["N", 0.3333, 1.0, 0.1259], ["N", 0.1667, 0.1667, 0.1259], ["N", 0.3333, 0.5, 0.1259], ["N", 0.5, 0.8333, 0.1259], ["N", 0.5, 0.3333, 0.1259], ["N", 0.6667, 0.6667, 0.1259], ["N", 0.8333, 1.0, 0.1259], ["N", 0.6667, 0.1667, 0.1259], ["N", 0.8333, 0.5, 0.1259], ["N", 0.0, 0.8333, 0.1259], ["N", 1.0, 0.3333, 0.1259], ["Ga", 0.1667, 0.6667, 0.1682], ["Ga", 0.3333, 1.0, 0.1682], ["Ga", 0.1667, 0.1667, 0.1682], ["Ga", 0.3333, 0.5, 0.1682], ["Ga", 0.5, 0.8333, 0.1682], ["Ga", 0.5, 0.3333, 0.1682], ["Ga", 0.6667, 0.6667, 0.1682], ["Ga", 0.8333, 1.0, 0.1682], ["Ga", 0.6667, 0.1667, 0.1682], ["Ga", 0.8333, 0.5, 0.1682], ["Ga", 0.0, 0.8333, 0.1682], ["Ga", 1.0, 0.3333, 0.1682], ["N", 0.0, 0.5, 0.182], ["N", 0.1667, 0.8333, 0.182], ["N", 0.0, 0.0, 0.182], ["N", 0.1667, 0.3333, 0.182], ["N", 0.3333, 0.6667, 0.182], ["N", 0.3333, 0.1667, 0.182], ["N", 0.5, 0.5, 0.182], ["N", 0.6667, 0.8333, 0.182], ["N", 0.5, 0.0, 0.182], ["N", 0.6667, 0.3333, 0.182], ["N", 0.8333, 0.6667, 0.182], ["N", 0.8333, 0.1667, 0.182], ["Ga", 0.0, 0.5, 0.2242], ["Ga", 0.1667, 0.8333, 0.2242], ["Ga", 0.0, 0.0, 0.2242], ["Ga", 0.1667, 0.3333, 0.2242], ["Ga", 0.3333, 0.6667, 0.2242], ["Ga", 0.3333, 0.1667, 0.2242], ["Ga", 0.5, 0.5, 0.2242], ["Ga", 0.6667, 0.8333, 0.2242], ["Ga", 0.5, 0.0, 0.2242], ["Ga", 0.6667, 0.3333, 0.2242], ["Ga", 0.8333, 0.6667, 0.2242], ["Ga", 0.8333, 0.1667, 0.2242], ["N", 0.1667, 0.6667, 0.2381], ["N", 0.3333, 1.0, 0.2381], ["N", 0.1667, 0.1667, 0.2381], ["N", 0.3333, 0.5, 0.2381], ["N", 0.5, 0.8333, 0.2381], ["N", 0.5, 0.3333, 0.2381], ["N", 0.6667, 0.6667, 0.2381], ["N", 0.8333, 1.0, 0.2381], ["N", 0.6667, 0.1667, 0.2381], ["N", 0.8333, 0.5, 0.2381], ["N", 0.0, 0.8333, 0.2381], ["N", 1.0, 0.3333, 0.2381], ["H", 0.3333, 1.0, 0.2601], ["H", 0.1667, 0.1667, 0.2601], ["H", 0.3333, 0.5, 0.2601], ["H", 0.5, 0.8333, 0.2601], ["H", 0.6667, 0.6667, 0.2601], ["H", 0.6667, 0.1667, 0.2601], ["H", 0.8333, 0.5, 0.2601], ["H", 0.0, 0.8333, 0.2601], ["H", 1.0, 0.3333, 0.2601], ["O", 0.1605, 0.2818, 0.7086], ["O", 0.9303, 0.0585, 0.8677], ["O", 0.4674, 0.9262, 0.9592], ["Si", 0.3575, 0.1059, 0.9068], ["O", 0.4601, 0.3852, 0.707], ["O", 0.5918, 0.3859, 0.7587], ["O", 0.0601, 0.1589, 0.7586], ["O", 0.5007, 0.4605, 0.6485], ["O", 0.3453, 0.68, 0.7685], ["O", 0.6132, 0.7907, 0.8287], ["N", 0.4555, 0.5817, 0.8673], ["O", 0.3567, 0.6335, 0.9648], ["Si", 0.3055, 0.8995, 0.8263], ["O", 0.6873, 0.4542, 0.6847], ["O", 0.1502, 0.8513, 0.9627], ["O", 0.7468, 0.0844, 0.6395], ["O", 0.1241, 0.4339, 0.6695], ["N", 0.4458, 0.0098, 0.9061], ["Si", 0.091, 0.278, 0.6769], ["O", 0.5624, 0.5523, 0.9189], ["O", 0.9938, 0.7356, 0.6895], ["Si", 0.2649, 0.0058, 0.7351], ["O", 0.8803, 0.7271, 0.6429], ["O", 0.1063, 0.5636, 0.7974], ["O", 0.0216, 0.7498, 0.7863], ["O", 0.1762, 0.8159, 0.8473], ["O", 0.964, 0.8441, 0.8604], ["Si", 0.7577, 0.1054, 0.674], ["Si", 0.2954, 0.7671, 0.7083], ["Si", 0.7496, 0.3548, 0.6756], ["O", 0.3027, 0.8693, 0.7389], ["O", 0.156, 0.9807, 0.7093], ["O", 0.9844, 0.1709, 0.8143], ["O", 0.5965, 0.6452, 0.6895], ["Si", 0.0174, 0.8747, 0.7706], ["Si", 0.1659, 0.0063, 0.9534], ["N", 0.1467, 0.6294, 0.7068], ["Si", 0.5857, 0.09, 0.8836], ["O", 0.6671, 0.9497, 0.6884], ["O", 0.535, 0.9473, 0.7658], ["Si", 0.4622, 0.6127, 0.9039], ["O", 0.5507, 0.1765, 0.8592], ["O", 0.1504, 0.3623, 0.9614], ["Si", 0.0271, 0.7275, 0.6559], ["O", 0.8823, 0.8855, 0.6893], ["Si", 0.4166, 0.861, 0.9274], ["O", 0.4184, 0.8589, 0.8375], ["O", 0.7174, 0.7912, 0.877], ["Si", 0.4535, 0.3155, 0.7379], ["O", 0.7265, 0.8498, 0.9601], ["Si", 0.6719, 0.0723, 0.7809], ["O", 0.6315, 0.985, 0.869], ["O", 0.3268, 0.3208, 0.7541], ["Si", 0.6973, 0.3684, 0.7807], ["Si", 0.9484, 0.0866, 0.7841], ["O", 0.8525, 0.2275, 0.9606], ["Si", 0.02, 0.7331, 0.8604], ["O", 0.3077, 0.4938, 0.9167], ["Si", 0.2246, 0.5355, 0.7834], ["O", 0.7256, 0.2051, 0.8997], ["N", 0.0225, 0.5786, 0.6481], ["Si", 0.4132, 0.1812, 0.8476], ["O", 0.6806, 0.5857, 0.8427], ["O", 0.6394, 0.411, 0.9601], ["O", 0.9022, 0.8958, 0.9138], ["Si", 0.0523, 0.5216, 0.681], ["O", 0.8707, 0.716, 0.9563], ["O", 0.3472, 0.9069, 0.6885], ["Si", 0.869, 0.8624, 0.9478], ["Si", 0.3734, 0.8361, 0.7682], ["O", 0.2014, 0.0103, 0.9196], ["Si", 0.9814, 0.5996, 0.7988], ["O", 0.9701, 0.9931, 0.64], ["O", 0.4286, 0.7429, 0.7095], ["O", 0.3848, 0.7639, 0.6478], ["O", 0.1548, 0.3089, 0.8568], ["O", 0.9351, 0.8196, 0.7401], ["Si", 0.8467, 0.3345, 0.8815], ["O", 0.7468, 0.3493, 0.641], ["O", 0.4144, 0.3217, 0.8369], ["Si", 0.5262, 0.4113, 0.9383], ["O", 0.6725, 0.3796, 0.8153], ["Si", 0.7578, 0.4929, 0.8409], ["N", 0.1798, 0.8609, 0.6426], ["O", 0.0123, 0.6855, 0.8942], ["O", 0.9234, 0.1752, 0.682], ["O", 0.1619, 0.2547, 0.6483], ["O", 0.451, 0.2687, 0.9191], ["Si", 0.6185, 0.6836, 0.8527], ["Si", 0.3408, 0.8933, 0.654], ["Ti", 0.9889, 0.3702, 0.9425], ["O", 0.3064, 0.1329, 0.9663], ["O", 0.9743, 0.4052, 0.9044], ["O", 0.9015, 0.2796, 0.8546], ["O", 0.2955, 0.4902, 0.8091], ["Si", 0.9907, 0.2008, 0.8488], ["O", 0.4636, 0.0331, 0.64], ["Si", 0.883, 0.9025, 0.8799], ["O", 0.2477, 0.7508, 0.9248], ["Ti", 0.5448, 0.7728, 0.6795], ["O", 0.806, 0.0666, 0.7701], ["O", 0.3511, 0.0624, 0.8229], ["Ti", 0.3271, 0.4244, 0.8427], ["Si", 0.5837, 0.9166, 0.8374], ["O", 0.9419, 0.9385, 0.7902], ["O", 0.4853, 0.7679, 0.9132], ["O", 0.6604, 0.0445, 0.8151], ["Si", 0.9907, 0.8575, 0.7075], ["O", 0.8583, 0.4903, 0.7774], ["N", 0.9307, 0.603, 0.8339], ["Si", 0.3059, 0.484, 0.9513], ["O", 0.415, 0.4279, 0.9623], ["O", 0.4088, 0.1501, 0.7335], ["Si", 0.5602, 0.4863, 0.6811], ["O", 0.6922, 0.8089, 0.6442], ["Ti", 0.0702, 0.696, 0.9332], ["Si", 0.8514, 0.8582, 0.655], ["O", 0.3105, 0.1269, 0.875], ["O", 0.7715, 0.4222, 0.8707], ["O", 0.2857, 0.8531, 0.7931], ["N", 0.0161, 0.002, 0.9623], ["O", 0.1613, 0.4241, 0.7575], ["O", 0.8958, 0.4191, 0.6928], ["N", 0.0138, 0.5364, 0.9576], ["Si", 0.1775, 0.2994, 0.7431], ["O", 0.6804, 0.2179, 0.7739], ["O", 0.18, 0.9914, 0.7644], ["O", 0.6828, 0.1913, 0.6859]]}, "structure_after_r2scan": {"lattice_angstrom": [[9.567, 5.524, 0.0], [-9.567, 5.524, 0.0], [0.0, 0.0, 46.328]], "sites_fractional": [["Ga", 0.0042, 0.5071, 0.6101], ["Ga", 0.1712, 0.8387, 0.6028], ["Ga", 0.0034, 0.0031, 0.6025], ["Ga", 0.1678, 0.3261, 0.6117], ["Ga", 0.3408, 0.6774, 0.6083], ["Ga", 0.3376, 0.1655, 0.5999], ["Ga", 0.5038, 0.4976, 0.6096], ["Ga", 0.6746, 0.8401, 0.6052], ["Ga", 0.5103, 0.0101, 0.6039], ["Ga", 0.6787, 0.3368, 0.6054], ["Ga", 0.8381, 0.6714, 0.6021], ["Ga", 0.8292, 0.1634, 0.6059], ["N", 0.1737, 0.6685, 0.592], ["N", 0.3375, 0.0021, 0.5889], ["N", 0.1727, 0.1705, 0.5913], ["N", 0.3353, 0.5015, 0.5969], ["N", 0.5071, 0.8381, 0.5922], ["N", 0.5067, 0.335, 0.593], ["N", 0.6656, 0.6643, 0.5923], ["N", 0.8365, 0.0025, 0.5896], ["N", 0.6713, 0.1719, 0.5895], ["N", 0.8413, 0.5068, 0.5913], ["N", 0.0043, 0.8367, 0.5893], ["N", 0.0036, 0.3353, 0.5963], ["Ga", 0.1674, 0.6656, 0.5503], ["Ga", 0.3336, 0.9994, 0.5478], ["Ga", 0.1665, 0.1678, 0.5491], ["Ga", 0.333, 0.5001, 0.552], ["Ga", 0.5006, 0.8335, 0.55], ["Ga", 0.5028, 0.3353, 0.5498], ["Ga", 0.6658, 0.666, 0.55], ["Ga", 0.8327, 0.0003, 0.5488], ["Ga", 0.6674, 0.1672, 0.5488], ["Ga", 0.8354, 0.5008, 0.5497], ["Ga", 0.0007, 0.8338, 0.5483], ["Ga", 0.0007, 0.3341, 0.5519], ["N", 0.0, 0.5, 0.5358], ["N", 0.1667, 0.8333, 0.5358], ["N", 0.0, 0.0, 0.5358], ["N", 0.1667, 0.3333, 0.5358], ["N", 0.3333, 0.6667, 0.5358], ["N", 0.3333, 0.1667, 0.5358], ["N", 0.5, 0.5, 0.5358], ["N", 0.6667, 0.8333, 0.5358], ["N", 0.5, 0.0, 0.5358], ["N", 0.6667, 0.3333, 0.5358], ["N", 0.8333, 0.6667, 0.5358], ["N", 0.8333, 0.1667, 0.5358], ["Ga", 0.0, 0.5, 0.4935], ["Ga", 0.1667, 0.8333, 0.4935], ["Ga", 0.0, 0.0, 0.4935], ["Ga", 0.1667, 0.3333, 0.4935], ["Ga", 0.3333, 0.6667, 0.4935], ["Ga", 0.3333, 0.1667, 0.4935], ["Ga", 0.5, 0.5, 0.4935], ["Ga", 0.6667, 0.8333, 0.4935], ["Ga", 0.5, 0.0, 0.4935], ["Ga", 0.6667, 0.3333, 0.4935], ["Ga", 0.8333, 0.6667, 0.4935], ["Ga", 0.8333, 0.1667, 0.4935], ["N", 0.1667, 0.6667, 0.4797], ["N", 0.3333, 1.0, 0.4797], ["N", 0.1667, 0.1667, 0.4797], ["N", 0.3333, 0.5, 0.4797], ["N", 0.5, 0.8333, 0.4797], ["N", 0.5, 0.3333, 0.4797], ["N", 0.6667, 0.6667, 0.4797], ["N", 0.8333, 1.0, 0.4797], ["N", 0.6667, 0.1667, 0.4797], ["N", 0.8333, 0.5, 0.4797], ["N", 0.0, 0.8333, 0.4797], ["N", 1.0, 0.3333, 0.4797], ["Ga", 0.1667, 0.6667, 0.4374], ["Ga", 0.3333, 1.0, 0.4374], ["Ga", 0.1667, 0.1667, 0.4374], ["Ga", 0.3333, 0.5, 0.4374], ["Ga", 0.5, 0.8333, 0.4374], ["Ga", 0.5, 0.3333, 0.4374], ["Ga", 0.6667, 0.6667, 0.4374], ["Ga", 0.8333, 1.0, 0.4374], ["Ga", 0.6667, 0.1667, 0.4374], ["Ga", 0.8333, 0.5, 0.4374], ["Ga", 0.0, 0.8333, 0.4374], ["Ga", 1.0, 0.3333, 0.4374], ["N", 0.0, 0.5, 0.4236], ["N", 0.1667, 0.8333, 0.4236], ["N", 0.0, 0.0, 0.4236], ["N", 0.1667, 0.3333, 0.4236], ["N", 0.3333, 0.6667, 0.4236], ["N", 0.3333, 0.1667, 0.4236], ["N", 0.5, 0.5, 0.4236], ["N", 0.6667, 0.8333, 0.4236], ["N", 0.5, 0.0, 0.4236], ["N", 0.6667, 0.3333, 0.4236], ["N", 0.8333, 0.6667, 0.4236], ["N", 0.8333, 0.1667, 0.4236], ["Ga", 0.0, 0.5, 0.3814], ["Ga", 0.1667, 0.8333, 0.3814], ["Ga", 0.0, 0.0, 0.3814], ["Ga", 0.1667, 0.3333, 0.3814], ["Ga", 0.3333, 0.6667, 0.3814], ["Ga", 0.3333, 0.1667, 0.3814], ["Ga", 0.5, 0.5, 0.3814], ["Ga", 0.6667, 0.8333, 0.3814], ["Ga", 0.5, 0.0, 0.3814], ["Ga", 0.6667, 0.3333, 0.3814], ["Ga", 0.8333, 0.6667, 0.3814], ["Ga", 0.8333, 0.1667, 0.3814], ["N", 0.1667, 0.6667, 0.3676], ["N", 0.3333, 1.0, 0.3676], ["N", 0.1667, 0.1667, 0.3676], ["N", 0.3333, 0.5, 0.3676], ["N", 0.5, 0.8333, 0.3676], ["N", 0.5, 0.3333, 0.3676], ["N", 0.6667, 0.6667, 0.3676], ["N", 0.8333, 1.0, 0.3676], ["N", 0.6667, 0.1667, 0.3676], ["N", 0.8333, 0.5, 0.3676], ["N", 0.0, 0.8333, 0.3676], ["N", 1.0, 0.3333, 0.3676], ["H", 0.3333, 1.0, 0.3456], ["H", 0.1667, 0.1667, 0.3456], ["H", 0.3333, 0.5, 0.3456], ["H", 0.5, 0.8333, 0.3456], ["H", 0.6667, 0.6667, 0.3456], ["H", 0.6667, 0.1667, 0.3456], ["H", 0.8333, 0.5, 0.3456], ["H", 0.0, 0.8333, 0.3456], ["H", 1.0, 0.3333, 0.3456], ["Ga", 0.9989, 0.5061, 0.9988], ["Ga", 0.1616, 0.8319, 0.0029], ["Ga", 0.9971, 0.0026, 0.0021], ["Ga", 0.1569, 0.3305, 0.0035], ["Ga", 0.3355, 0.6668, 0.0022], ["Ga", 0.3289, 0.163, 0.0041], ["Ga", 0.4911, 0.493, 0.0025], ["Ga", 0.6691, 0.8348, 0.9979], ["Ga", 0.491, 0.9886, 0.9967], ["Ga", 0.6592, 0.3401, 0.9964], ["Ga", 0.8332, 0.6691, 0.9968], ["Ga", 0.8281, 0.1707, 0.9992], ["N", 0.1672, 0.6674, 0.014], ["N", 0.3328, 0.9947, 0.0149], ["N", 0.1629, 0.1687, 0.0158], ["N", 0.3274, 0.4951, 0.0159], ["N", 0.5041, 0.8329, 0.0137], ["N", 0.496, 0.3308, 0.0149], ["N", 0.6624, 0.6624, 0.012], ["N", 0.8299, 0.0053, 0.0139], ["N", 0.6558, 0.1667, 0.0101], ["N", 0.8291, 0.5012, 0.0119], ["N", 0.9941, 0.831, 0.0154], ["N", 0.9938, 0.3372, 0.0145], ["Ga", 0.1663, 0.6662, 0.0562], ["Ga", 0.3342, 0.9985, 0.0565], ["Ga", 0.1658, 0.1668, 0.0572], ["Ga", 0.3328, 0.4993, 0.0572], ["Ga", 0.5018, 0.8344, 0.0556], ["Ga", 0.5007, 0.3333, 0.0566], ["Ga", 0.6673, 0.6671, 0.0551], ["Ga", 0.8325, 0.0009, 0.0558], ["Ga", 0.6641, 0.1666, 0.0542], ["Ga", 0.8324, 0.5005, 0.0548], ["Ga", 0.9985, 0.8323, 0.0565], ["Ga", 0.9984, 0.3339, 0.0563], ["N", 0.0, 0.5, 0.0699], ["N", 0.1667, 0.8333, 0.0699], ["N", 0.0, 0.0, 0.0699], ["N", 0.1667, 0.3333, 0.0699], ["N", 0.3333, 0.6667, 0.0699], ["N", 0.3333, 0.1667, 0.0699], ["N", 0.5, 0.5, 0.0699], ["N", 0.6667, 0.8333, 0.0699], ["N", 0.5, 0.0, 0.0699], ["N", 0.6667, 0.3333, 0.0699], ["N", 0.8333, 0.6667, 0.0699], ["N", 0.8333, 0.1667, 0.0699], ["Ga", 0.0, 0.5, 0.1121], ["Ga", 0.1667, 0.8333, 0.1121], ["Ga", 0.0, 0.0, 0.1121], ["Ga", 0.1667, 0.3333, 0.1121], ["Ga", 0.3333, 0.6667, 0.1121], ["Ga", 0.3333, 0.1667, 0.1121], ["Ga", 0.5, 0.5, 0.1121], ["Ga", 0.6667, 0.8333, 0.1121], ["Ga", 0.5, 0.0, 0.1121], ["Ga", 0.6667, 0.3333, 0.1121], ["Ga", 0.8333, 0.6667, 0.1121], ["Ga", 0.8333, 0.1667, 0.1121], ["N", 0.1667, 0.6667, 0.1259], ["N", 0.3333, 1.0, 0.1259], ["N", 0.1667, 0.1667, 0.1259], ["N", 0.3333, 0.5, 0.1259], ["N", 0.5, 0.8333, 0.1259], ["N", 0.5, 0.3333, 0.1259], ["N", 0.6667, 0.6667, 0.1259], ["N", 0.8333, 1.0, 0.1259], ["N", 0.6667, 0.1667, 0.1259], ["N", 0.8333, 0.5, 0.1259], ["N", 0.0, 0.8333, 0.1259], ["N", 1.0, 0.3333, 0.1259], ["Ga", 0.1667, 0.6667, 0.1682], ["Ga", 0.3333, 1.0, 0.1682], ["Ga", 0.1667, 0.1667, 0.1682], ["Ga", 0.3333, 0.5, 0.1682], ["Ga", 0.5, 0.8333, 0.1682], ["Ga", 0.5, 0.3333, 0.1682], ["Ga", 0.6667, 0.6667, 0.1682], ["Ga", 0.8333, 1.0, 0.1682], ["Ga", 0.6667, 0.1667, 0.1682], ["Ga", 0.8333, 0.5, 0.1682], ["Ga", 0.0, 0.8333, 0.1682], ["Ga", 1.0, 0.3333, 0.1682], ["N", 0.0, 0.5, 0.182], ["N", 0.1667, 0.8333, 0.182], ["N", 0.0, 0.0, 0.182], ["N", 0.1667, 0.3333, 0.182], ["N", 0.3333, 0.6667, 0.182], ["N", 0.3333, 0.1667, 0.182], ["N", 0.5, 0.5, 0.182], ["N", 0.6667, 0.8333, 0.182], ["N", 0.5, 0.0, 0.182], ["N", 0.6667, 0.3333, 0.182], ["N", 0.8333, 0.6667, 0.182], ["N", 0.8333, 0.1667, 0.182], ["Ga", 0.0, 0.5, 0.2242], ["Ga", 0.1667, 0.8333, 0.2242], ["Ga", 0.0, 0.0, 0.2242], ["Ga", 0.1667, 0.3333, 0.2242], ["Ga", 0.3333, 0.6667, 0.2242], ["Ga", 0.3333, 0.1667, 0.2242], ["Ga", 0.5, 0.5, 0.2242], ["Ga", 0.6667, 0.8333, 0.2242], ["Ga", 0.5, 0.0, 0.2242], ["Ga", 0.6667, 0.3333, 0.2242], ["Ga", 0.8333, 0.6667, 0.2242], ["Ga", 0.8333, 0.1667, 0.2242], ["N", 0.1667, 0.6667, 0.2381], ["N", 0.3333, 1.0, 0.2381], ["N", 0.1667, 0.1667, 0.2381], ["N", 0.3333, 0.5, 0.2381], ["N", 0.5, 0.8333, 0.2381], ["N", 0.5, 0.3333, 0.2381], ["N", 0.6667, 0.6667, 0.2381], ["N", 0.8333, 1.0, 0.2381], ["N", 0.6667, 0.1667, 0.2381], ["N", 0.8333, 0.5, 0.2381], ["N", 0.0, 0.8333, 0.2381], ["N", 1.0, 0.3333, 0.2381], ["H", 0.3333, 1.0, 0.2601], ["H", 0.1667, 0.1667, 0.2601], ["H", 0.3333, 0.5, 0.2601], ["H", 0.5, 0.8333, 0.2601], ["H", 0.6667, 0.6667, 0.2601], ["H", 0.6667, 0.1667, 0.2601], ["H", 0.8333, 0.5, 0.2601], ["H", 0.0, 0.8333, 0.2601], ["H", 1.0, 0.3333, 0.2601], ["O", 0.1559, 0.2707, 0.7084], ["O", 0.9217, 0.0481, 0.8676], ["O", 0.4597, 0.9187, 0.9594], ["Si", 0.3528, 0.0982, 0.9069], ["O", 0.4606, 0.3738, 0.7066], ["O", 0.5863, 0.3747, 0.759], ["O", 0.0556, 0.15, 0.7588], ["O", 0.4959, 0.4548, 0.6484], ["O", 0.3413, 0.6694, 0.7691], ["O", 0.6086, 0.7838, 0.8292], ["N", 0.4491, 0.5732, 0.8673], ["O", 0.3503, 0.6279, 0.9647], ["Si", 0.3006, 0.8902, 0.8267], ["O", 0.6863, 0.4468, 0.6829], ["O", 0.1436, 0.8434, 0.9625], ["O", 0.7429, 0.0737, 0.6391], ["O", 0.1202, 0.4244, 0.6695], ["N", 0.4415, 0.0027, 0.9063], ["Si", 0.0881, 0.2689, 0.6766], ["O", 0.5571, 0.5449, 0.9187], ["O", 0.9881, 0.7251, 0.69], ["Si", 0.2617, 0.995, 0.7354], ["O", 0.8797, 0.7212, 0.643], ["O", 0.1004, 0.5515, 0.7976], ["O", 0.0203, 0.7418, 0.787], ["O", 0.1701, 0.807, 0.8475], ["O", 0.9571, 0.8342, 0.8606], ["Si", 0.7548, 0.0964, 0.6736], ["Si", 0.295, 0.7588, 0.7085], ["Si", 0.7501, 0.347, 0.6751], ["O", 0.2993, 0.8585, 0.7393], ["O", 0.1523, 0.9696, 0.7097], ["O", 0.98, 0.1627, 0.8145], ["O", 0.5953, 0.6359, 0.6898], ["Si", 0.0156, 0.8659, 0.7711], ["Si", 0.1599, 0.9992, 0.9531], ["N", 0.1457, 0.6235, 0.7065], ["Si", 0.5816, 0.0832, 0.8838], ["O", 0.6647, 0.9417, 0.6883], ["O", 0.5313, 0.9375, 0.7662], ["Si", 0.457, 0.6052, 0.9037], ["O", 0.5451, 0.1682, 0.8593], ["O", 0.1469, 0.3577, 0.9616], ["Si", 0.0264, 0.7205, 0.6565], ["O", 0.879, 0.8766, 0.6898], ["Si", 0.4129, 0.8547, 0.9273], ["O", 0.4128, 0.8508, 0.839], ["O", 0.7108, 0.7798, 0.8775], ["Si", 0.45, 0.3043, 0.7377], ["O", 0.7219, 0.8492, 0.96], ["Si", 0.6675, 0.0628, 0.7814], ["O", 0.6283, 0.9782, 0.8696], ["O", 0.3226, 0.31, 0.7534], ["Si", 0.6925, 0.3586, 0.781], ["Si", 0.9451, 0.0771, 0.7844], ["O", 0.85, 0.2226, 0.9607], ["Si", 0.0137, 0.7239, 0.8602], ["O", 0.3028, 0.4872, 0.9167], ["Si", 0.2193, 0.5246, 0.7835], ["O", 0.7208, 0.1992, 0.9], ["N", 0.0204, 0.5716, 0.6484], ["Si", 0.4071, 0.1721, 0.8476], ["O", 0.674, 0.5765, 0.8426], ["O", 0.6342, 0.4021, 0.9598], ["O", 0.8978, 0.8887, 0.9138], ["Si", 0.0508, 0.5138, 0.6812], ["O", 0.8613, 0.7106, 0.957], ["O", 0.3491, 0.9, 0.6891], ["Si", 0.8624, 0.8569, 0.9478], ["Si", 0.3699, 0.8257, 0.7686], ["O", 0.1963, 0.0008, 0.9195], ["Si", 0.977, 0.59, 0.799], ["O", 0.9675, 0.9855, 0.6405], ["O", 0.428, 0.7338, 0.71], ["O", 0.3852, 0.7567, 0.6483], ["O", 0.1479, 0.298, 0.8575], ["O", 0.9319, 0.8099, 0.7408], ["Si", 0.841, 0.3277, 0.8816], ["O", 0.7514, 0.3398, 0.6404], ["O", 0.4085, 0.3128, 0.8371], ["Si", 0.5214, 0.4043, 0.9382], ["O", 0.6664, 0.3695, 0.8155], ["Si", 0.7513, 0.4839, 0.8408], ["N", 0.1796, 0.8544, 0.6435], ["O", 0.0067, 0.6769, 0.8941], ["O", 0.9204, 0.1656, 0.6814], ["O", 0.1605, 0.2482, 0.6478], ["O", 0.4439, 0.2614, 0.9191], ["Si", 0.6124, 0.6746, 0.8527], ["Si", 0.3409, 0.8858, 0.6546], ["Ti", 0.9847, 0.3649, 0.9422], ["O", 0.2998, 0.1258, 0.9661], ["O", 0.97, 0.4009, 0.9042], ["O", 0.8949, 0.2702, 0.8549], ["O", 0.2886, 0.4776, 0.8093], ["Si", 0.9839, 0.1913, 0.8489], ["O", 0.4626, 0.0259, 0.6405], ["Si", 0.876, 0.8929, 0.8799], ["O", 0.2441, 0.7433, 0.9244], ["Ti", 0.543, 0.7636, 0.6798], ["O", 0.8007, 0.0541, 0.771], ["O", 0.3445, 0.0528, 0.8231], ["Ti", 0.3191, 0.4133, 0.8431], ["Si", 0.5782, 0.9089, 0.8381], ["O", 0.9415, 0.9308, 0.7907], ["O", 0.481, 0.7607, 0.9134], ["O", 0.653, 0.0363, 0.8157], ["Si", 0.9865, 0.8472, 0.7081], ["O", 0.8526, 0.4822, 0.7777], ["N", 0.9249, 0.593, 0.8341], ["Si", 0.302, 0.4789, 0.9513], ["O", 0.4121, 0.424, 0.9623], ["O", 0.4057, 0.1391, 0.7335], ["Si", 0.5581, 0.4776, 0.6808], ["O", 0.69, 0.8007, 0.6446], ["Ti", 0.0681, 0.6907, 0.9326], ["Si", 0.8494, 0.8502, 0.6556], ["O", 0.305, 0.1181, 0.8751], ["O", 0.7647, 0.4145, 0.871], ["O", 0.2839, 0.843, 0.7938], ["N", 0.0112, 0.9965, 0.962], ["O", 0.1577, 0.4143, 0.7574], ["O", 0.894, 0.4107, 0.693], ["N", 0.0099, 0.5311, 0.9574], ["Si", 0.1731, 0.2893, 0.7429], ["O", 0.6785, 0.2093, 0.7743], ["O", 0.1781, 0.9823, 0.7647], ["O", 0.6809, 0.1834, 0.6854]]}, "definitions": "The barrier for holes is the channel's valence edge less the insulator's, and that for electrons is the insulator's conduction edge less the channel's. By our own rule, the glass's valence edge passes over one filled level for every 20 anions, which in oxides usually puts it 0.2 to 0.7 eV under the highest, and with nitrogen can put it further. Its conduction edge passes over up to as many empty levels that are spread over fewer than ten atoms.", "run_times": ["r²SCAN and HSE06 on the channel's crystal (4 atoms): 11 s on 16 vCPUs (Intel Xeon).", "melt, quench and vibrations of the glass with PET-MAD, 6 runs (116 atoms): 2,760 to 3,113 s each on 4 vCPUs (AMD EPYC).", "r²SCAN relaxation of the glass in the DFT code, 6 runs (116 atoms): 142 to 260 s each on 16 vCPUs (AMD EPYC).", "levels of the glass in the DFT code, once with HSE06 and twice with dielectric-dependent PBE0, 6 runs (116 atoms): 180 to 379 s each on 16 vCPUs (AMD EPYC, Intel Xeon).", "melt and quench of the insulator on the channel with PET-MAD, 10 runs (296 atoms): 544 to 1,704 s each on 16 vCPUs (AMD EPYC, Intel Xeon).", "r²SCAN relaxation of the stack in the DFT code, 10 runs (386 atoms): 368 to 1,121 s each on 16 vCPUs (AMD EPYC, Intel Xeon)."]}